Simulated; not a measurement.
{"formula": "Y3RhSe2", "space_group": "Immm", "property": "orbital make-up of the electronic states", "method": {"name": "r²SCAN, with Löwdin's projections of the states", "program": "our DFT code", "known_error": "In our tests on 61 crystals, our DFT code and VASP agreed within 0.05 eV on a centre and 1 point on a share nine times in ten, but another choice of orbitals often changes a share by 10 to 60% of itself, and typically moves a centre by 0.1 eV, or by 0.3 for an early metal's d and 0.7 for a metal's p."}, "notes": ["Our DFT code projects the states on free atoms' orbitals, made orthogonal by Löwdin's method, and our own script averages over energy, so counts and shares are approximate.", "A shell's centre is the mean energy of the middle 80% of its filled states, over all its element's atoms, and its marks are the means around their 10% and 90% points. Its count includes its share of the bonds, so a formally empty shell has one too.", "Energies are from the Fermi level, and states are counted down to −12 eV, or −17 for Y 4d and Se 4p. A shell may have gaps between its marks, so its centre is a mean and needn't be a level. Weight in a distant band can pull a mark far out, and the centre too.", "Densities of states are of both spins, and are converged to about 5%, except beside narrow peaks and in dips. Those at the Fermi level are averaged over about 0.1 eV, so beside a steep edge they take in its tail.", "The rest of the states lies in shells that aren't named, such as most elements' outer s, or in no orbital, as between the atoms. Most metals' empty p shells aren't projected on, so their neighbours' counts and shares take in part of that weight.", "The d shell of Y is wide enough to take in part of the neighbours' states, so its weight in the filled states and at the Fermi level can be too high.", "These states are calculated without spin–orbit coupling, which would split Se 4p."], "caution": "The crystal's structure or ground state is in some doubt; see the notes after the results.", "values": {"filled_shells": {"Y 4d": {"electrons_per_atom": 2.0, "centre_eV": -2.97, "lower_mark_eV": null, "upper_mark_eV": -0.2}, "Rh 4d": {"electrons_per_atom": 8.5, "centre_eV": -2.52, "lower_mark_eV": -3.2, "upper_mark_eV": -2.1}, "Se 4p": {"electrons_per_atom": 4.7, "centre_eV": -4.42, "lower_mark_eV": -5.5, "upper_mark_eV": -3.0}}, "states_at_the_fermi_level_per_eV_per_atom": 0.5, "mean_states_per_eV_per_atom_in_ranges_from_the_fermi_level": {"−1.5 to 0 eV": 0.23, "−0.3 to 0 eV": 0.57, "0 to 0.3 eV": 0.63, "0 to 1.5 eV": 0.5}, "shares_at_the_fermi_level_percent": {"Y 4d": 72, "Se 4p": 5, "Rh 4d": 4, "the rest": 19}, "states_at_the_fermi_level_per_eV_per_atom_of_its_element": {"Y 4d": 0.73, "Rh 4d": 0.13, "Se 4p": 0.074}}, "structure": {"cell": {"a": 3.967, "b": 5.831, "c": 12.571}, "sites": [["Y", "2a", 0, 0, 0], ["Y", "4i", 0, 0, 0.3511], ["Rh", "2d", 0.5, 0, 0.5], ["Se", "4j", 0.5, 0, 0.1731]], "relaxed_in": "r²SCAN", "starting_structure": "a calculated one from the Alexandria database"}, "ground_state": {"method": "r²SCAN", "program": "our DFT code", "energy_above_hull_meV_per_atom": 59, "magnetic_order": "antiferromagnetic"}, "notes_on_the_results": {"notes": ["Part of Y 4d lies far down, among the s bands, which pull its lower mark down to −7.9 eV, so that isn't given as a value.", "Within 1.5 eV of the Fermi level the density of states, per eV and atom and averaged over about 0.1 eV, is highest (0.78) at +0.35 eV. It stays above half of that from −0.47 to +0.62 eV. Unaveraged, it is under 0.002, as in a gap or a very light band, from about −1.23 to −0.98 eV.", "The remaining notes are on the crystal's structure and ground state.", "Only some starts reach its moments, and DFT often gives such a metal moments that the real one lacks, so this one's may not be real."]}, "run_times": {"this_property": ["Our DFT code, r²SCAN single point with density of states (12 atoms, 162 k-points, 1,122-point k-mesh for the density of states, spin-polarised): 87 s on 16 vCPUs (AMD EPYC)."]}}